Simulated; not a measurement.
{"formula": "InVO4", "space_group": "Cmcm", "property": "Seebeck coefficient against doping and temperature", "of": {"carriers": "holes"}, "method": {"name": "Boltzmann equation at a constant relaxation time, on HSE06's bands with spin–orbit coupling, as our own script fitted them to its levels and r²SCAN's", "program": "The DFT code and BoltzTraP2 26.3.1", "known_error": "In our only tests with gaps over 1 eV in r²SCAN, on three oxides and TiCoSb, whose gaps reach 2.2 eV, it fell short of all 14 measured coefficients, typically by a third."}, "notes": ["BoltzTraP2 interpolated the bands from 132 k-points that symmetry leaves distinct, and misses further points near the edges by about 1 meV.", "Each mass is that of one parabolic band with as many holes and the same conductivity or Seebeck coefficient.", "The values without an axis are for grains of all orientations side by side.", "While one sign of carrier conducts, the coefficient depends on how the relaxation time changes with energy, and not on its length. The second set of values has scattering in proportion to the density of states, which in doped crystals missed measurements by more, nearly always falling short, and sometimes had the wrong sign.", "Doping only moves the Fermi level in the static crystal's bands, which is crude at 10²¹ per cm³. Phonon drag and polarons are left out, and whether the crystal can be so doped or so heated isn't calculated.", "The remaining notes are on the crystal's structure and ground state.", "In our tests on thirteen oxides of pentavalent V, the gap in r²SCAN was from 13% narrower than the measured one to 30% wider, and more often wider."], "caution": "Some of these results are doubtful; see the notes after them.", "structure": {"cell": {"a": 5.745, "b": 8.523, "c": 6.645}, "sites": [["In", "4a", 0, 0, 0], ["V", "4c", 0, 0.3599, 0.25], ["O", "8f", 0, 0.248, 0.0458], ["O", "8g", 0.2431, 0.9752, 0.25]], "relaxed_in": "r²SCAN", "starting_structure": "a measured one from the Crystallography Open Database"}, "values": {"net_doping_per_cm3": [1e+18, 1e+19, 1e+20, 1e+21], "seebeck_coefficient_microvolt_per_K": {"300 K": [571, 375, 204, 120], "600 K": [750, 553, 361, 200], "900 K": [829, 631, 434, 248]}, "seebeck_coefficient_with_scattering_by_density_of_states_microvolt_per_K": {"300 K": [479, 284, 103, 8], "600 K": [606, 408, 216, 64], "900 K": [695, 497, 301, 127]}, "seebeck_coefficient_by_axis_microvolt_per_K": {"a": {"300 K": [554, 359, 186, 128], "600 K": [758, 561, 372, 224], "900 K": [849, 651, 454, 270]}, "b": {"300 K": [584, 390, 221, 120], "600 K": [747, 550, 356, 184], "900 K": [813, 615, 418, 228]}, "c": {"300 K": [580, 384, 211, 113], "600 K": [744, 546, 353, 188], "900 K": [818, 620, 423, 236]}}, "conductivity_over_relaxation_time_1e18_per_ohm_m_s": {"300 K": [0.017, 0.17, 1.5, 12], "600 K": [0.012, 0.12, 1.1, 9.9], "900 K": [0.0089, 0.089, 0.88, 8.2]}, "conductivity_over_relaxation_time_by_axis_1e18_per_ohm_m_s": {"a": {"300 K": [0.021, 0.2, 1.8, 11], "600 K": [0.013, 0.13, 1.3, 11], "900 K": [0.011, 0.11, 1.1, 10]}, "b": {"300 K": [0.014, 0.14, 1.4, 12], "600 K": [0.011, 0.11, 1.1, 9.4], "900 K": [0.0079, 0.079, 0.78, 7.1]}, "c": {"300 K": [0.015, 0.15, 1.4, 11], "600 K": [0.011, 0.11, 1.1, 9.0], "900 K": [0.0079, 0.078, 0.78, 7.1]}}, "fermi_level_below_the_valence_band_top_eV": {"300 K": [-0.1, -0.04, 0.03, 0.13], "600 K": [-0.29, -0.17, -0.05, 0.09], "900 K": [-0.52, -0.34, -0.16, 0.03]}, "conductivity_mass_in_electron_masses": {"300 K": [1.7, 1.7, 1.8, 2.4], "600 K": [2.4, 2.4, 2.5, 2.8], "900 K": [3.2, 3.2, 3.2, 3.4]}, "seebeck_mass_in_electron_masses": {"300 K": [1.8, 1.8, 2.1, 4.5], "600 K": [3.7, 3.7, 3.8, 4.8], "900 K": [4.5, 4.5, 4.5, 4.8]}, "highest_power_factor_over_relaxation_time_1e10_W_per_m_K2_s": {"300 K": 17, "600 K": 40, "900 K": 50}, "doping_at_that_power_factor_per_cm3": {"300 K": 1e+21, "600 K": 1e+21, "900 K": 1e+21}, "seebeck_coefficient_at_that_power_factor_microvolt_per_K": {"300 K": 120, "600 K": 200, "900 K": 248}, "gap_of_these_bands_eV": 4.71}, "ground_state": {"method": "r²SCAN", "program": "dft", "energy_above_hull_meV_per_atom": 0, "magnetic_order": "none"}, "notes_on_the_results": {"notes": ["The bands are r²SCAN's, corrected by a fit to HSE06's own levels at 42 k-points. Near the edges the fit misses a point that is left out of it by about 4 meV, on average.", "The bands have a gap of 4.71 eV, against a gap of 3.60 eV in r²SCAN with spin–orbit coupling.", "Within 0.3 eV of their top, the valence bands have maxima at the zone-boundary point k = (0, 1, 0) (one valley), at Γ (one valley, 0.10 eV lower), at the zone-boundary point k = (0, 1, 0) (one valley, 0.11 eV lower), at the zone-boundary point k = (0, 1, 0) (one valley, 0.18 eV lower) and further off at other points. Here k is in the reciprocal axes of the conventional cell. Valleys with a barrier of under 15 meV between them count as one.", "The highest power factor is sought among the dopings of 10¹⁷ to 10²¹ per cm³ that give the coefficient the carriers' own sign, and leave the Fermi level within 0.5 eV of the gap. At 300, 600 and 900 K it is still rising at one of those limits."]}, "run_times": {"this_property": ["r²SCAN+SOC single point with band energies, 4 runs (12 atoms, 60 k-points): from 21 s (bands at 12 k-points) to 74 s (bands at 106 k-points) on 16 vCPUs, summing to 2.4 min.", "Gaussian-process model of a hybrid's correction to the bands, 3 runs: 1 s each on 4 vCPUs (Intel Xeon), summing to 3 s.", "HSE06+SOC single point with band energies, 2 runs (12 atoms, 36 k-points, light settings): 4.6 min (bands at 18 k-points) and 8.6 min (bands at 12 k-points) on 16 vCPUs.", "BoltzTraP2, band interpolation and Boltzmann transport (12 atoms, 13 bands, 132 irreducible k-points): 6 s on 4 vCPUs (Intel Xeon).", "BoltzTraP2, band interpolation and search for valleys (12 atoms, 13 bands, 132 irreducible k-points): 2 s on 4 vCPUs (Intel Xeon).", "Together these used 4.2 vCPU-hours."]}}